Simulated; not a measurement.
{"formula": "YScAs2", "space_group": "P4/mmm", "property": "relaxed structure and formation energy", "method": {"name": "r²SCAN", "program": "dft", "known_error": "On compounds other than oxides and halides in our tests, it missed measured formation enthalpies by 0.06 eV per atom and volumes by 1.6% on average. Its competing phases and elements may have used any of our builds. Put on one zero, their energies agreed within 0.13 meV per atom in nine of ten, but about one magnetic run in fifty ended in another state."}, "notes": ["A learned potential took the relaxation's first steps, and DFT finished it. No distortion of lower symmetry was looked for, except any that an order of spins or orbitals brings, so the crystal may be unstable against one.", "The hull is built from a list of measured and predicted phases of these elements, in the same method. Most of those were relaxed by a learned potential and then loosely by DFT, which in a few left the potential's cell as it was.", "In our tests the cohesive energies of 22 transition metals missed by 0.4 eV per atom on average, and a compound carries its elements' errors in proportion.", "The states at the Fermi level are averaged over about 0.1 eV.", "A label such as As1 counts that element's sites, in the structure's order.", "Our list of phases has no other structure of this formula, so none was compared."], "values": {"formation_energy_eV_per_atom": -1.656, "energy_above_hull_meV_per_atom": 48, "cohesive_energy_eV_per_atom": 5.13, "band_gap_eV": 0.0, "states_at_fermi_level_per_eV_per_atom": 0.09, "unenhanced_sommerfeld_coefficient_mJ_per_K2_per_mol_of_atoms": 0.2, "density_g_per_cm3": 5.18, "volume_Å3_per_atom": 22.75, "magnetic_order": "none", "dimensions_of_bonding": 3, "is_polar": false, "nearest_neighbours_Å": {"Sc–As": 2.83, "Y–As": 2.83}, "neighbours": {"Y": "6 As at 2.83 Å [YAs₆ octahedron]", "Sc": "6 As at 2.83 Å [ScAs₆ octahedron]", "As1": "2 Y at 2.83 Å and 4 Sc at 2.83 Å", "As2": "2 Sc at 2.83 Å and 4 Y at 2.83 Å"}, "lowest_mixture_of_other_formulas": [{"formula": "ScAs", "space_group": "Fm-3m", "share_of_atoms": 0.5, "formation_energy_eV_per_atom": -1.593, "structure_is_from": "the Materials Project"}, {"formula": "YAs", "space_group": "Fm-3m", "share_of_atoms": 0.5, "formation_energy_eV_per_atom": -1.816, "structure_is_from": "the Materials Project"}], "energy_above_that_mixture_meV_per_atom": 48}, "structure": {"cell": {"a": 4.009, "c": 5.663}, "sites": [["Y", "1a", 0, 0, 0], ["Sc", "1d", 0.5, 0.5, 0.5], ["As", "1b", 0, 0, 0.5], ["As", "1c", 0.5, 0.5, 0]], "relaxed_in": "r²SCAN", "before_relaxation": {"source": "a calculated one from the Alexandria database", "space_group": "P4/mmm", "cell": {"a": 4.015, "c": 5.673}, "sites": [["Y", "1a", 0, 0, 0], ["Sc", "1d", 0.5, 0.5, 0.5], ["As", "1b", 0, 0, 0.5], ["As", "1c", 0.5, 0.5, 0]]}}, "notes_on_the_results": {"notes": ["Through its 6 As, Y shares edges with 4 Y and 8 Sc, and corners with 6 Y (Y–As–Y 180°). Through its 6 As, Sc shares edges with 8 Y and 4 Sc, and corners with 6 Sc (Sc–As–Sc 180°).", "The formation energy is relative to hcp Y (ferromagnetic in r²SCAN, unlike the real metal; the moments lower that metal by about 40 meV per Y atom), hcp Sc (ferromagnetic in r²SCAN, unlike the real metal; the moments lower that metal by about 40 meV per Sc atom) and black As (not its usual form).", "No lower state came from starting with parallel spins.", "Its electrons could fill whole bands, but these overlap the next by at least 0.81 eV."]}, "run_times": {"relaxation_and_ground_state": ["The learned potential PET-MAD, first guess at the structure, which DFT may not use (4 atoms): 11 s on 4 vCPUs (Intel Xeon).", "r²SCAN single point, 4 runs (4 atoms): from 5 s (96 k-points, spin-polarised) to 8 s (360 k-points, spin-polarised, light settings) on 4 vCPUs (AMD EPYC), summing to 26 s.", "r²SCAN relaxation (4 atoms, 392 k-points, 3 steps): 7 s on 4 vCPUs (AMD EPYC).", "r²SCAN relaxation (4 atoms, 2,304 k-points, 3 steps): 5 s on 16 vCPUs (AMD EPYC).", "r²SCAN single point with band energies (4 atoms, 490 k-points, bands at 205 k-points): 9 s on 4 vCPUs (AMD EPYC).", "Together these used 4.9 vCPU-minutes."]}}